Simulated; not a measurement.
{"formula": "Al2GeSe", "space_group": "I-42d", "property": "surface energy and band edges", "of": {"face": "(0 0 1)", "termination": "half a plane of Al, with GeSe at 1.45 Å beneath it as cut"}, "method": {"name": "r²SCAN on a slab, with HSE06 for the band edges that are marked so", "program": "dft", "known_error": "In our tests on ten faces, ionisation energies were on average 0.4 eV off in HSE06 and 0.8 in r²SCAN, and up to 1.1 and 1.7 too low (MgO), and seven faces' affinities 0.3 and 0.4 eV off on average, and up to 0.9 and 1.2; the surface energy is untested."}, "notes": ["The band edges are the crystal's own, and leave out the face's states in the gap.", "The cut leaves half of one plane on each side, and a face that ends in a whole plane can have very different values.", "The cut breaks 6.1 Al–Ge (2.43 Å) and 6.1 Al–Se (2.55 Å) bonds per nm², for the two new faces together.", "The slab is bare and stoichiometric. A learned potential (PET-OMat) chose its cut and starting positions, from which r²SCAN relaxed it, with its middle held. A reconstruction may have been missed.", "The remaining notes are on the crystal's structure and ground state.", "The gap in r²SCAN is typically 20 to 30% too narrow, by our tests."], "caution": "Some of these results are doubtful; see the notes after them.", "values": {"surface_energy_J_per_m2": 0.96, "ionisation_energy_eV": 5.81, "electron_affinity_eV": 4.27, "ionisation_energy_hse06_eV": 5.97, "electron_affinity_hse06_eV": 4.16, "gap_at_face_eV": 0.95, "filled_surface_states_above_valence_top_eV": 0.25, "empty_surface_states_below_conduction_bottom_eV": 0.34, "tensile_surface_stress_averaged_over_directions_N_per_m": -0.2, "outer_atoms_move_out_from_slab_middle_A": {"Al": -1.83}}, "structure": {"cell": {"a": 5.723, "c": 11.576}, "sites": [["Al", "8d", 0.2317, 0.25, 0.125], ["Ge", "4a", 0, 0, 0], ["Se", "4b", 0, 0, 0.5]], "relaxed_in": "r²SCAN", "starting_structure": "a calculated one from the Alexandria database", "slab": {"atoms": 32, "thickness_A": 23.2, "surface_cell": {"a": 5.72, "b": 5.72, "gamma": 90.0}}}, "ground_state": {"method": "r²SCAN", "program": "dft", "energy_above_hull_meV_per_atom": 13, "magnetic_order": "none"}, "notes_on_the_results": {"notes": ["Relaxing moves Al atoms by up to 1.9 Å, so the values are of a face that has rearranged, and may no longer end as it was cut."]}, "run_times": {"this_property": ["The learned potential PET-OMat, first guess at the structure, which DFT may not use (8 atoms): 10 s on 4 vCPUs (AMD EPYC).", "The learned potential PET-OMat, screening and relaxations of candidate slabs, 3 runs (at most 128 atoms): from 77 s (1 face) to 5.5 min (13 faces) on 16 vCPUs (AMD EPYC), summing to 8.2 min.", "r²SCAN relaxation in a fixed cell, 11 runs (cell with vacuum): from 18 s (24 atoms, 9 k-points, 6 steps) to 2.6 min (64 atoms, 21 k-points, 6 steps) on 16 vCPUs (AMD EPYC), summing to 12 min.", "r²SCAN single point, 10 runs: from 12 s (8 atoms, 54 k-points) to 1.9 min (8 atoms, 1,040 k-points) on 4 vCPUs, summing to 6.8 min.", "r²SCAN single point, 18 runs: from 15 s (40 atoms, 9 k-points, cell with vacuum) to 3.9 min (64 atoms, 50 k-points, cell with vacuum) on 16 vCPUs (AMD EPYC), summing to 18 min.", "r²SCAN single point with band energies, 4 runs (cell with vacuum): from 42 s (40 atoms, 9 k-points, bands at 20 k-points) to 2.0 min (64 atoms, 15 k-points, bands at 18 k-points) on 16 vCPUs (AMD EPYC), summing to 4.9 min.", "r²SCAN single point with band energies (8 atoms, 75 k-points, bands at 1 k-point): 12 s on 4 vCPUs (Intel Xeon).", "HSE06 single point with band energies (8 atoms, 75 k-points, bands at 6 k-points): 26 s on 16 vCPUs (AMD EPYC).", "HSE06 single point, 5 runs (cell with vacuum): from 2.2 min (24 atoms, 4 k-points) to 72 min (48 atoms, 6 k-points) on 16 vCPUs (AMD EPYC), summing to 2.5 h.", "Together these used 52 vCPU-hours.", "These runs were for 6 cuts of its faces together."]}}